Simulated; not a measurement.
{"formula": "Cs4InSbCl12", "space_group": "P4/mmm", "property": "band gap", "method": {"name": "HSE06, without phonons or spin–orbit coupling, but for the values that name the coupling", "program": "dft", "known_error": "In our tests on 31 oxides and halides of Zn, Cd, Ga, In, Ge, Sn or Sb, HSE06's gap was nearly always narrower than the measured one, by 0.55 eV on average."}, "notes": ["Whether the gap is direct is left open, since the calculated cell is nearly 4 copies of a smaller one, whose bands it folds together.", "The change that spin–orbit coupling makes to the gap is from HSE06 made self-consistent with it."], "values": {"band_gap_eV": 2.13, "gap_type": null, "least_direct_gap_eV": null, "band_gap_with_spin_orbit_eV": 2.13}, "structure": {"cell": {"a": 7.31, "c": 10.177}, "sites": [["Cs", "4i", 0, 0.5, 0.2302], ["In", "1a", 0, 0, 0], ["Sb", "1d", 0.5, 0.5, 0.5], ["Cl", "2g", 0, 0, 0.2505], ["Cl", "2h", 0.5, 0.5, 0.2651], ["Cl", "4j", 0.2445, 0.2445, 0], ["Cl", "4k", 0.268, 0.268, 0.5]], "relaxed_in": "r²SCAN+rVV10", "starting_structure": "a calculated one from the Materials Project"}, "ground_state": {"method": "r²SCAN+rVV10", "program": "dft", "energy_above_hull_meV_per_atom": 0, "band_gap_eV": 1.28, "band_gap_with_spin_orbit_eV": 1.28, "magnetic_order": "none"}, "run_times": {"this_property": ["HSE06 single point (18 atoms, 32 k-points): 26 s on 32 vCPUs (Intel Xeon).", "HSE06 single point (18 atoms, 8 k-points): 17 s on 16 vCPUs (Intel Xeon).", "HSE06+SOC single point (18 atoms, 8 k-points): 38 s on 16 vCPUs (AMD EPYC).", "Together these used 29 vCPU-minutes."]}}